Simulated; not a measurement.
{"formula": "BaPbI4", "space_group": "C2/m", "property": "band gap", "method": {"name": "HSE06, without phonons or spin–orbit coupling, but for the values that name the coupling", "program": "dft", "known_error": "In our tests on ten halides of Tl or Pb, HSE06 without spin–orbit coupling missed the measured gap by 0.3 eV on average, either way."}, "notes": ["HSE06's band edges were sought on its k-mesh, at points where the ground state's bands lie at or near their edges, and where its own levels pointed to a narrower gap. So a place that symmetry doesn't fix is usually taken from those bands, and is only rough.", "The change that spin–orbit coupling makes to the gap is from HSE06 made self-consistent with it.", "In our tests on five halides of Tl or Pb, HSE06's gap with the coupling was 0.4 to 1.0 eV narrower than the measured one.", "Coordinates of k are in the reciprocal axes of the conventional cell."], "values": {"band_gap_eV": 3.36, "gap_type": "indirect", "valence_top_at": "near k = (0.14, 0.32, −0.03)", "conduction_bottom_at": "zone-boundary point k = (1, 0, 0)", "least_direct_gap_eV": 3.55, "least_direct_gap_at": "zone-boundary point k = (0, 0, 0.5)", "band_gap_with_spin_orbit_eV": 2.76, "least_direct_gap_with_spin_orbit_eV": 2.85}, "structure": {"cell": {"a": 16.173, "b": 4.813, "c": 8.417, "beta": 121}, "sites": [["Ba", "2a", 0, 0, 0], ["Pb", "2d", 0, 0.5, 0.5], ["I", "4i", 0.1312, 0, 0.781], ["I", "4i", 0.367, 0, 0.6825]], "relaxed_in": "r²SCAN+rVV10", "starting_structure": "a calculated one, made by putting other elements into a structure from the Materials Project or the Crystallography Open Database and relaxing it with the learned potential PET-OMat"}, "ground_state": {"method": "r²SCAN+rVV10", "program": "dft", "energy_above_hull_meV_per_atom": 61, "band_gap_eV": 2.96, "band_gap_with_spin_orbit_eV": 2.39, "magnetic_order": "none"}, "run_times": {"this_property": ["HSE06 single point with band energies, 2 runs (6 atoms): 10 s (16 k-points, bands at 3 k-points) and 26 s (45 k-points, bands at 7 k-points) on 16 vCPUs (AMD EPYC).", "HSE06+SOC single point with band energies (6 atoms, 16 k-points, bands at 3 k-points): 96 s on 16 vCPUs (Intel Xeon).", "Together these used 35 vCPU-minutes."]}}